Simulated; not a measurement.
{"film": "amorphous In–Ga–Zn oxide (In:Ga:Zn = 1:4:1)", "defect": "one added F", "series": "Added F atoms in amorphous In–Ga–Zn oxide (In:Ga:Zn = 1:4:1), from site to site", "method": "Plane-wave PAW DFT in our DFT code, at the one k-point (¼, ¼, ¼) and at the film's own fixed lattice. r²SCAN found the structures, with the middle of a smooth cutoff at 330 eV in the searches and then at 540 eV. HSE06, DD-PBE0 and HISS are single points at those structures, at 510 eV. DD-PBE0 has 1/ε∞ = 0.294 of exact exchange, by the film's calculated ε∞, and HISS is a double range-separated hybrid. An even number of electrons was relaxed without spin, and then tested for a lower magnetic state in r²SCAN, but not in the hybrids. \"HSE06, relaxed\" is no single point, but has each structure converged again in HSE06. At each charge DFT relaxed starting structures about the site. Where a first round of those gave a form of the wanted sort, with an even number of electrons, a learned potential proposed more. The lowest form of that sort was taken, which needn't be the lowest in the cell. Where hops were searched, it then settled, step by step, into any lower minimum that it reaches with its charge kept, either over less than 0.2 eV or, if that minimum is no hop away, by a way no higher than its lowest hop. The film wasn't annealed about it. Only the ion F⁻ was searched, between the film's atoms or in the place of an O that it pushes out. The first starts lay within about 3.5 Å of the chosen O, and were followed wherever they relaxed to. A formation energy has the Fermi level at the same method's conduction edge, counts F from ½F₂ at rest, and has Kumagai and Oba's correction for a charge's images. The edges are from a 2×2×2 mesh through Γ. Electrons that spread over more than a quarter of the atoms are the band's, and give no value. Atoms' charges and spins, lengths and harmonic wavenumbers are r²SCAN's, the last with all but the defect's own atoms held. A free energy adds the ideal gases, those atoms' modes and an O₂'s spin states, less the chosen O's three modes for each O of the film that those atoms include or replace, and no other change in the film's vibrations or edges. To see whether the glass itself had relaxed, each of r²SCAN's forms was undone and relaxed, which can miss a gain. A form one hop away wasn't, and may include one. It's the end of a hop that was recorded, and others may end lower. In, Ga and Zn count as bonded to O, F or N within 2.65, 2.35 and 2.5 Å, and to Cl within 0.35 more. Two anions are bonded within 2.1 Å, or 2.3 with Cl. A metal's count of O leaves out an added O₂. Its bond to O is broken or made if it passes that length by 0.15 Å on both sides. Coordinates are in Å from the middle of the defect's anions, or from the O that has most of a lone hole, as are a form's distances to the chosen site and to other forms. The film's change leaves out any atom that is added or taken out, with its bonds.", "film's_making": "The film is modelled by 8 cubic, periodic and stoichiometric cells of 174 atoms, with no surface and no hydrogen of their own. A learned potential cooled each from a melt, at 10 K/ps from 1,900 to 700 K, at no pressure. r²SCAN relaxed the cells to zero pressure, though a cube keeps a shear stress of about 1 GPa, and aged them: it put a vacancy (neutral, and +2) or a proton at each O, or a hydride beside each metal atom, relaxed, undid that and relaxed again, and kept any form that was over 0.04 eV lower with no O–O or metal–metal bond. A wider search can still find lower ones. A sputtered or ALD film isn't made so, and its structure may differ.", "known_errors": "At 30 sites of ten such defects in three compositions, r²SCAN's search was repeated with up to twice the starts and other random shakes. Of their 55 forms, 51 kept their energy within 0.05 eV. The other four differed by 0.3 to 0.5 eV (20 to 35% of r²SCAN's mean gap), two each way, so a search can miss a lower form. In cells four times as large, relaxed again in r²SCAN at the lower cutoff and with no new search, 55 formation energies moved by 0.13 eV, and 39 levels by 0.12 (root mean squares; both about 9% of that gap). Those of charged added O, of two holes and of two trapped electrons moved by up to 0.5. At the same structures, 16 r²SCAN levels differed in VASP by 0.04 eV, and 47 formation energies by 0.08 (root mean squares; 3 and 6% of that gap).", "lab_check": "No energy or level of this defect in an amorphous film was compared with a measurement, so those and their trends with composition are unchecked. In crystals, the enthalpies of making ZnF₂ and GaF₃ from their metals' oxides and F₂, with O₂ given off, were compared with measured ones, at 298 K and with r²SCAN's harmonic modes. HSE06's were 2.5% off (0.05 eV for each F; a root mean square), within our bar of 0.2 eV, r²SCAN's and DD-PBE0's 3%, and HISS's 6%. HSE06's gap of amorphous InGaZnO₄ is 21% under measured ones, and DD-PBE0's and HISS's are 8 to 9% over.", "cell": {"atoms": "In12 Ga48 Zn12 O102", "side_Å": 12.8, "film's_density_g/cm³": 5.53}, "site": "cell 8, site 91, an O that was chosen at random, apart from its cell's others", "cell's_gap_eV": {"r²SCAN": 1.56, "HSE06": 2.76, "DD-PBE0": 3.91, "HISS": 3.7, "HSE06, relaxed": 2.81}, "calculated_static_permittivity_in_the_correction": 11.9, "charges": [{"charge": "−1", "starting_structures": "45", "it_is": "a fluoride ion", "its_anions": [{"atom": "F", "its_metals_(and_how_many_O_each_has)": "In at 2.19 Å (4 O), In at 2.21 Å (5 O)", "Bader_charge_e": -0.81}], "from_the_chosen_site_Å": 4.53, "film's_change": {"furthest_move": "O by 0.58 Å", "move_over_0.5_Å": "1 O", "bonds_broken": "1 Ga–O", "bonds_made": "1 Ga–O"}, "atoms_within_3.5_Å_xyz": "F 0.00 0.00 0.00; In -1.58 -0.77 -1.30; In -0.90 -0.49 1.96; O 2.09 -0.02 -1.55; O -2.49 -0.51 0.58; O 1.22 -0.17 2.36; Ga 0.99 1.34 -2.08; In 2.66 -0.22 0.51; O -0.69 0.60 -2.69; O -0.44 -2.47 1.37; O 0.65 2.69 -0.90; O -0.32 -2.39 -1.65; Ga 0.52 -2.90 -0.11; O 2.21 -2.26 0.18", "its_own_atoms'_wavenumbers_cm⁻¹": [355, 329, 169], "formation_energy_eV": {"r²SCAN": -3.72, "HSE06": -3.73, "DD-PBE0": -4.3, "HISS": -4.53, "HSE06, relaxed": -3.73}, "of_which_the_images'_correction_in_r²SCAN_eV": 0.11, "to_add_for_a_free_energy_eV": {"against": "1 bar of F₂", "100 °C": 0.32, "250 °C": 0.45}}], "note_on_the_runs": "A run of rough relaxations has up to four, with the time of all and the steps of the longest.", "run_times": ["rough r²SCAN relaxations of a search, in our DFT code, 13 runs (174 to 175 atoms): 96 to 3,972 s each on 4 vCPUs (AMD EPYC, Intel Xeon).", "relaxations with a learned potential, and not DFT (175 atoms): 6 s on one shared H100.", "r²SCAN relaxation and single point, in our DFT code, 2 runs (174 to 175 atoms): 142 to 237 s each on 8 vCPUs (AMD EPYC).", "single points in HSE06, DD-PBE0, HISS, with the search for lower states, in our DFT code, 2 runs (174 to 175 atoms): 40 to 66 s each on one H100.", "HSE06 relaxation and single point, in our DFT code, 2 runs (174 to 175 atoms): 22 to 25 s each on one H100.", "r²SCAN force constants by finite differences, in our DFT code, 2 runs (174 to 175 atoms): 251 to 713 s each on 8 vCPUs (AMD EPYC, Intel Xeon).", "the molecule F₂ in each method, with its modes, in our DFT code (2 atoms): 341 s on 8 vCPUs (Intel Xeon).", "rough r²SCAN relaxations of a search, in our DFT code (174 atoms): 40 s on 8 vCPUs (AMD EPYC).", "single points in r²SCAN, HSE06, DD-PBE0, HISS, with the search for lower states, in our DFT code (174 atoms): 137 s on one H100.", "single points in HSE06, with the search for lower states, in our DFT code (174 atoms): 43 s on one H100."]}